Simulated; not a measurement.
{"formula": "Sc3OCl7", "space_group": "P3m1", "property": "refractive index and optical absorption", "method": {"name": "r²SCAN+rVV10 by independent particles, moved to HSE06's gap, without excitons, local fields, phonons or spin–orbit coupling", "program": "dft", "known_error": "In our tests on 54 crystals with direct gaps over 1.2 eV, it missed the refractive index measured below the gap by 3% on average, while Abbe numbers were about a quarter too high, and absorption near the edge was often only half the measured."}, "notes": ["Local fields would lower the index and the absorption most for light polarised perpendicular to its layers. In our tests on four layered semiconductors, that index less the one within the layers was 0.2 to 0.6 too high, so a large birefringence may be half the real one, and a small one many times too small or of the wrong sign.", "The remaining notes are on the crystal's structure and ground state.", "The gap of a halide in r²SCAN+rVV10 is typically 25 to 35% too narrow, by our tests."], "structure": {"cell": {"a": 7.085, "c": 5.83}, "sites": [["Sc", "3d", 0.1538, 0.8462, 0], ["O", "1a", 0, 0, 0.1185], ["Cl", "1b", "1/3", "2/3", 0.7524], ["Cl", "3d", 0.4977, 0.5023, 0.2303], ["Cl", "3d", 0.833, 0.167, 0.7399]], "relaxed_in": "r²SCAN+rVV10", "starting_structure": "a calculated one from the Alexandria database"}, "values": {"refractive_index_at_long_wavelengths": 1.86, "electronic_permittivity": 3.47, "refractive_index_at_589_nm": 1.9, "refractive_index_at_589_nm_by_polarisation": {"across c": 1.93, "along c": 1.85}, "birefringence_at_long_wavelengths": 0.079, "birefringence_at_589_nm": 0.087, "abbe_number": 31, "onset_of_direct_absorption_at_1_per_μm_eV": 5.07, "onset_above_band_gap_eV": 0.11, "onset_of_direct_absorption_at_10_per_μm_eV": 5.69, "direct_absorption_at_589_nm_per_μm": 0, "efficiency_of_an_ideal_solar_cell_0.5_μm_thick_by_direct_absorption_percent": 0.0}, "ground_state": {"method": "r²SCAN+rVV10", "program": "dft", "energy_above_hull_meV_per_atom": 51, "magnetic_order": "none"}, "notes_on_the_results": {"notes": ["Every transition is moved up by 1.08 eV, which makes the least direct gap 4.98 eV, as in HSE06. That is also its band gap, to within 0.02 eV.", "The transition across r²SCAN+rVV10's least direct gap, at Γ, is weak: its Kane energy 2|p|²/m is 0.03 eV, as a mean over polarisations (0.02 across c and 0.05 along c). Several states lie at each end, and the Kane energy is summed over those at one end. The first transition at that point whose mean Kane energy is 1 eV or more lies 0.81 eV higher.", "Some polarisation reaches 1 per μm at 5.00 eV, and at 5.12 eV all of them do, a spread of 0.12 eV. By axis, it is first reached at 5.12 eV across c and 5.00 eV along c.", "Up to 12 eV, the mean ε₂, smoothed by 0.1 eV, has peaks of 5.2 at 6.0 eV, 4.5 at 8.2 eV and 2.4 at 10.1 eV.", "The onsets share the error of HSE06's gap. In our tests on crystals other than halides to which it gave 4 to 6 eV, HSE06 missed 14 measured band gaps by 0.4 eV on average, nearly always too narrow, and 28 edges of absorption by as much, either way."]}, "run_times": {"this_property": ["HSE06 single point with band energies (11 atoms, 36 k-points, bands at 4 k-points): 28 s on 16 vCPUs (Intel Xeon).", "r²SCAN+rVV10 single point with independent-particle optics (11 atoms, 80 k-points, 107 bands, k·p interpolation between the k-points): 55 s on 4 vCPUs (Intel Xeon).", "r²SCAN+rVV10 single point with independent-particle optics (11 atoms, 80 k-points, 1 k-point for the optics, 40 empty bands): 33 s on 4 vCPUs (Intel Xeon).", "Together these used 13 vCPU-minutes."]}}